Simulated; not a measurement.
{"material": "CuZn(110) on TeO₂(101) (paratellurite structure)", "family": "metal films on ceramics with which they would react", "design": {"metal": "CuZn(110)", "substrate": "TeO2(101)"}, "interface": "CuZn(110) on TeO₂(101) (paratellurite structure)", "metal_structure": "caesium chloride", "model": "A clean film on a clean face, at 0 K. It is strained to a common cell with at least six of its atoms to a layer, and never to a smaller one or a multiple of that, even where the two lattices match, so it usually meets the face at many different sites. The work of adhesion is the work to part them, or twice the metal's surface energy if that is less. The contact angle follows from it by the Young–Dupré equation.", "method": "r²SCAN+rVV10 with PAW at 450 eV, in the DFT code. The learned potential PET-MAD searched for the face's reconstruction and the film's placing, and DFT relaxed the lowest that it found, with the ceramic's lower half held and the film's outer layers rigid. There is no dipole correction. Each material's crystal and surface energy, and an insulator's band edges, were calculated once beforehand, and aren't among this design's timed runs.", "check_against_measurements": {"summary": "This method failed its check. On 45 pairs that would react, changes in the work of adhesion were 1.3 J/m² from those of liquid drops, mostly read at second hand, where 0.45 was allowed and predicting none gives 0.94. Under half of the large changes had the right sign. The drops' works were divided by 0.78, for temperature. A real drop lies on the products of its reaction, while this film lies on the unreacted crystal. The angle was not scored, and the height and any barrier are unchecked.", "properties": {}}, "known_limit": "The work to part is the strained film's, while the metal's surface energy is the unstrained one. The contact angle, the cap on the work of adhesion and any interface energy therefore mix the two, and may be biased where the strain changes the film's area by over 5%, as it does in this cell. The size of that bias wasn't calculated.", "warnings": ["The film is perfectly ordered, and none of its elements is let gather at a face. Its contact angle is only formal."], "work_of_adhesion_J_per_m2": 0.85, "work_to_part_J_per_m2": 0.85, "work_to_part_before_sides_relax_J_per_m2": 1.98, "work_to_part_by_PET_MAD_J_per_m2": 0.67, "given_back_as_sides_relax_J_per_m2": {"film": 0.16, "ceramic": 0.97}, "contact_angle_degrees": 118, "metal_surface_energy_J_per_m2": 1.61, "ceramic_surface_energy_mean_of_both_faces_J_per_m2": 0.53, "first_layer_above_highest_ceramic_atom_angstrom": 1.58, "first_layer_to_nearest_ceramic_atom": {"Cu–Te": {"least_angstrom": 2.46, "mean_angstrom": 3.05, "film_atoms": 10, "film_atoms_near_the_least": 3, "near_means_within_angstrom": 0.35}, "Cu–O": {"least_angstrom": 2.16, "mean_angstrom": 2.99, "film_atoms": 10, "film_atoms_near_the_least": 2, "near_means_within_angstrom": 0.35}, "Zn–Te": {"least_angstrom": 2.57, "mean_angstrom": 3.14, "film_atoms": 10, "film_atoms_near_the_least": 2, "near_means_within_angstrom": 0.35}, "Zn–O": {"least_angstrom": 1.98, "mean_angstrom": 2.33, "film_atoms": 10, "film_atoms_near_the_least": 8, "near_means_within_angstrom": 0.35}}, "in_the_top_angstrom_of_a_cell_of_the_bare_face": "3 O and 2 Te", "area_angstrom2": 129.4, "film_principal_strains": [0.0691, 0.0131], "angle_as_laid_between_film_shortest_in_plane_bond_and_face_shortest_repeat_degrees": 9.7, "k_mesh": [3, 2, 1], "electron_barrier_with_HSE06_edges_eV": 1.52, "ceramic_HSE06_gap_on_its_mesh_eV": 4.25, "barrier_range_over_the_middle_atoms_eV": 0.47, "barrier_definition": "The bulk's HSE06 conduction edge, lined up on the electrostatic potential at the slab's middle atoms, less the slab's r²SCAN+rVV10 Fermi level. The range is the span of those atoms' line-ups. That span is between single sites of a thin, relaxed slab, and isn't the mean's error. In 173 test designs the innermost atoms alone moved the mean by at most about 0.25 eV.", "bulk_HSE06_and_r2SCAN_edges_seconds_on_16_CPUs": 32, "crystals": ["TeO₂ is indexed in P41212, with a = 4.788 Å, c = 7.630 Å, as DFT relaxed it. It started from the Crystallography Open Database's entry 1530871, which PET-MAD relaxed first.", "CuZn is indexed in Pm-3m, with a = 2.906 Å, as DFT relaxed it. It started from the Crystallography Open Database's entry 9008814, which PET-MAD relaxed first."], "structure_relaxed_by_PET_MAD": {"cell_angstrom": [[-9.008, 4.788, 0.0], [-9.008, -9.575, 0.0], [0.0, 0.0, 30.03]], "elements": ["Te", "Te", "Te", "O", "O", "O", "O", "O", "O", "O", "O", "O", "Te", "Te", "Te", "O", "O", "O", "O", "O", "O", "Te", "Te", "Te", "O", "O", "O", "O", "O", "O", "O", "O", "O", "Te", "Te", "Te", "Te", "Te", "Te", "O", "O", "O", "O", "O", "O", "O", "O", "O", "Te", "Te", "Te", "O", "O", "O", "O", "O", "O", "Te", "Te", "Te", "O", "O", "O", "O", "O", "O", "O", "O", "O", "Te", "Te", "Te", "Te", "Te", "Te", "O", "O", "O", "O", "O", "O", "O", "O", "O", "Te", "Te", "Te", "O", "O", "O", "O", "O", "O", "Te", "Te", "Te", "O", "O", "O", "O", "O", "O", "O", "O", "O", "Te", "Te", "Te", "Zn", "Zn", "Zn", "Zn", "Zn", "Zn", "Zn", "Zn", "Zn", "Zn", "Cu", "Cu", "Cu", "Cu", "Cu", "Cu", "Cu", "Cu", "Cu", "Cu", "Zn", "Zn", "Zn", "Zn", "Zn", "Zn", "Zn", "Zn", "Zn", "Zn", "Cu", "Cu", "Cu", "Cu", "Cu", "Cu", "Cu", "Cu", "Cu", "Cu", "Zn", "Zn", "Zn", "Zn", "Zn", "Zn", "Zn", "Zn", "Zn", "Zn", "Cu", "Cu", "Cu", "Cu", "Cu", "Cu", "Cu", "Cu", "Cu", "Cu", "Zn", "Zn", "Zn", "Zn", "Zn", "Zn", "Zn", "Zn", "Zn", "Zn", "Cu", "Cu", "Cu", "Cu", "Cu", "Cu", "Cu", "Cu", "Cu", "Cu"], "positions_angstrom": [[-15.812, -4.748, 5.586], [-6.805, 0.039, 5.586], [-6.805, -4.748, 5.586], [-8.862, -0.725, 5.708], [-8.862, -5.512, 5.708], [-8.862, 4.063, 5.708], [-14.06, -3.915, 5.5], [-5.053, 0.873, 5.5], [-5.053, -3.915, 5.5], [-11.336, -4.086, 5.995], [-2.329, 0.701, 5.995], [-11.336, 0.701, 5.995], [-12.598, -2.725, 6.303], [-12.598, -7.512, 6.303], [-3.59, -2.725, 6.303], [-16.549, -3.389, 6.652], [-7.541, 1.398, 6.652], [-7.541, -3.389, 6.652], [-6.134, -5.863, 7.036], [-15.142, -5.863, 7.036], [-6.134, -1.076, 7.036], [-9.895, -0.204, 7.188], [-9.895, -4.992, 7.188], [-0.887, -0.204, 7.188], [-11.14, -1.604, 7.422], [-11.14, -6.391, 7.422], [-2.133, -1.604, 7.422], [-8.699, -6.436, 8.345], [-8.699, 3.139, 8.345], [-8.699, -1.649, 8.345], [-13.248, -3.116, 8.042], [-4.24, 1.671, 8.042], [-4.24, -3.116, 8.042], [-6.954, -7.071, 8.329], [-6.954, 2.504, 8.329], [-6.954, -2.284, 8.329], [-12.892, -4.686, 9.475], [-3.885, 0.102, 9.475], [-12.892, 0.102, 9.475], [-6.538, -5.468, 9.624], [-15.546, -5.468, 9.624], [-6.538, -0.68, 9.624], [-11.11, -4.131, 9.65], [-2.103, 0.656, 9.65], [-11.11, 0.656, 9.65], [-8.51, -8.469, 10.205], [-8.51, 1.106, 10.205], [-8.51, -3.682, 10.205], [-9.977, -2.509, 10.493], [-9.977, -7.296, 10.493], [-9.977, 2.279, 10.493], [-13.779, -3.546, 10.691], [-4.771, 1.241, 10.691], [-4.771, -3.546, 10.691], [-12.424, -1.113, 11.211], [-12.459, -5.914, 11.181], [-3.438, -1.098, 11.224], [-7.185, -4.923, 11.329], [-16.194, -4.908, 11.33], [-7.195, -0.15, 11.331], [-8.646, -6.086, 11.624], [-8.688, 3.526, 11.639], [-8.68, -1.276, 11.64], [-15.088, -1.727, 12.217], [-6.138, 3.043, 12.192], [-6.143, -1.78, 12.135], [-10.605, -3.077, 12.208], [-10.618, -7.846, 12.204], [-10.575, 1.684, 12.249], [-13.297, -2.336, 12.359], [-13.345, -7.103, 12.358], [-4.339, -2.274, 12.398], [-10.317, -4.648, 13.517], [-1.231, 0.1, 13.472], [-10.356, 0.173, 13.614], [-12.952, -1.002, 13.956], [-12.993, -5.625, 13.823], [-4.189, -0.775, 13.896], [-8.483, -8.784, 13.635], [-8.577, 0.781, 14.026], [-8.489, -3.981, 13.753], [-14.955, -3.838, 14.342], [-6.001, 1.1, 14.347], [-5.779, -3.771, 14.465], [-7.318, -7.34, 14.715], [-7.445, 2.273, 14.788], [-7.536, -2.501, 14.712], [-11.298, -3.686, 14.762], [-11.145, -8.382, 14.806], [-11.362, 1.006, 14.917], [-9.392, -1.644, 15.125], [-9.607, -5.965, 15.144], [-9.803, 3.491, 14.98], [-13.586, -0.073, 15.478], [-13.538, -4.841, 15.459], [-4.754, -0.031, 15.572], [-14.869, -1.518, 16.028], [-5.863, 3.428, 15.961], [-6.247, -1.005, 16.248], [-11.999, -1.938, 16.956], [-12.195, -6.256, 16.449], [-3.667, -1.646, 16.417], [-8.121, -8.082, 16.259], [-7.689, 1.748, 16.624], [-7.787, -3.356, 16.379], [-10.123, -2.626, 16.722], [-10.481, -7.174, 16.295], [-10.649, 3.228, 16.744], [-21.523, -1.102, 18.443], [-16.923, -3.43, 18.249], [-24.194, -2.205, 17.84], [-19.782, -4.586, 18.649], [-17.7, -8.623, 18.228], [-22.332, -6.596, 18.328], [-20.666, -10.266, 18.478], [-25.082, -7.886, 18.19], [-14.581, -1.97, 18.068], [-18.918, 0.314, 18.63], [-12.453, -3.283, 18.532], [-16.69, -0.787, 18.689], [-14.716, -4.549, 18.629], [-19.101, -2.139, 18.81], [-17.427, -5.884, 18.716], [-22.215, -3.781, 18.612], [-20.069, -7.93, 18.677], [-24.566, -5.339, 18.344], [-22.89, -9.065, 18.677], [-27.187, -6.212, 18.673], [-13.443, -3.945, 20.594], [-17.907, -1.364, 20.667], [-16.093, -5.24, 20.577], [-20.734, -2.95, 20.489], [-18.889, -6.686, 20.508], [-23.474, -4.461, 20.499], [-21.534, -8.252, 20.562], [-25.892, -5.656, 20.523], [-24.285, -9.628, 20.564], [-28.786, -7.268, 20.434], [-20.267, -0.361, 20.499], [-15.668, -2.644, 20.328], [-23.108, -1.914, 20.177], [-18.279, -3.979, 20.441], [-16.571, -7.78, 20.343], [-21.216, -5.635, 20.408], [-19.205, -9.433, 20.441], [-23.812, -7.078, 20.279], [-22.123, -10.95, 20.374], [-26.412, -8.221, 20.366], [-21.559, -0.976, 22.475], [-17.055, -3.37, 22.475], [-24.261, -2.412, 22.475], [-19.757, -4.806, 22.475], [-17.956, -8.636, 22.475], [-22.46, -6.242, 22.475], [-20.658, -10.072, 22.475], [-25.162, -7.678, 22.475], [-14.353, -1.933, 22.475], [-18.857, 0.461, 22.475], [-12.101, -3.13, 22.475], [-16.605, -0.736, 22.475], [-14.803, -4.566, 22.475], [-19.307, -2.173, 22.475], [-17.505, -6.003, 22.475], [-22.009, -3.609, 22.475], [-20.208, -7.439, 22.475], [-24.712, -5.045, 22.475], [-22.91, -8.875, 22.475], [-27.414, -6.481, 22.475], [-13.452, -3.848, 24.53], [-17.956, -1.454, 24.53], [-16.154, -5.285, 24.53], [-20.658, -2.891, 24.53], [-18.857, -6.721, 24.53], [-23.36, -4.327, 24.53], [-21.559, -8.157, 24.53], [-26.063, -5.763, 24.53], [-24.261, -9.593, 24.53], [-28.765, -7.2, 24.53], [-20.208, -0.258, 24.53], [-15.704, -2.651, 24.53], [-22.91, -1.694, 24.53], [-18.406, -4.088, 24.53], [-16.605, -7.918, 24.53], [-21.108, -5.524, 24.53], [-19.307, -9.354, 24.53], [-23.811, -6.96, 24.53], [-22.009, -10.79, 24.53], [-26.513, -8.396, 24.53]]}, "structure_relaxed_by_DFT": {"cell_angstrom": [[-9.008, 4.788, 0.0], [-9.008, -9.575, 0.0], [0.0, 0.0, 30.03]], "elements": ["Te", "Te", "Te", "O", "O", "O", "O", "O", "O", "O", "O", "O", "Te", "Te", "Te", "O", "O", "O", "O", "O", "O", "Te", "Te", "Te", "O", "O", "O", "O", "O", "O", "O", "O", "O", "Te", "Te", "Te", "Te", "Te", "Te", "O", "O", "O", "O", "O", "O", "O", "O", "O", "Te", "Te", "Te", "O", "O", "O", "O", "O", "O", "Te", "Te", "Te", "O", "O", "O", "O", "O", "O", "O", "O", "O", "Te", "Te", "Te", "Te", "Te", "Te", "O", "O", "O", "O", "O", "O", "O", "O", "O", "Te", "Te", "Te", "O", "O", "O", "O", "O", "O", "Te", "Te", "Te", "O", "O", "O", "O", "O", "O", "O", "O", "O", "Te", "Te", "Te", "Zn", "Zn", "Zn", "Zn", "Zn", "Zn", "Zn", "Zn", "Zn", "Zn", "Cu", "Cu", "Cu", "Cu", "Cu", "Cu", "Cu", "Cu", "Cu", "Cu", "Zn", "Zn", "Zn", "Zn", "Zn", "Zn", "Zn", "Zn", "Zn", "Zn", "Cu", "Cu", "Cu", "Cu", "Cu", "Cu", "Cu", "Cu", "Cu", "Cu", "Zn", "Zn", "Zn", "Zn", "Zn", "Zn", "Zn", "Zn", "Zn", "Zn", "Cu", "Cu", "Cu", "Cu", "Cu", "Cu", "Cu", "Cu", "Cu", "Cu", "Zn", "Zn", "Zn", "Zn", "Zn", "Zn", "Zn", "Zn", "Zn", "Zn", "Cu", "Cu", "Cu", "Cu", "Cu", "Cu", "Cu", "Cu", "Cu", "Cu"], "positions_angstrom": [[-15.812, -4.748, 5.586], [-6.805, 0.039, 5.586], [-6.805, -4.748, 5.586], [-8.862, -0.725, 5.708], [-8.862, -5.512, 5.708], [-8.862, 4.063, 5.708], [-14.06, -3.915, 5.5], [-5.053, 0.873, 5.5], [-5.053, -3.915, 5.5], [-11.336, -4.086, 5.995], [-2.329, 0.701, 5.995], [-11.336, 0.701, 5.995], [-12.598, -2.725, 6.303], [-12.598, -7.512, 6.303], [-3.59, -2.725, 6.303], [-16.549, -3.389, 6.652], [-7.541, 1.398, 6.652], [-7.541, -3.389, 6.652], [-6.134, -5.863, 7.036], [-15.142, -5.863, 7.036], [-6.134, -1.076, 7.036], [-9.895, -0.204, 7.188], [-9.895, -4.992, 7.188], [-0.887, -0.204, 7.188], [-11.14, -1.604, 7.422], [-11.14, -6.391, 7.422], [-2.133, -1.604, 7.422], [-8.699, -6.436, 8.345], [-8.699, 3.139, 8.345], [-8.699, -1.649, 8.345], [-13.248, -3.116, 8.042], [-4.24, 1.671, 8.042], [-4.24, -3.116, 8.042], [-6.954, -7.071, 8.329], [-6.954, 2.504, 8.329], [-6.954, -2.284, 8.329], [-12.892, -4.686, 9.475], [-3.885, 0.102, 9.475], [-12.892, 0.102, 9.475], [-6.538, -5.468, 9.624], [-15.546, -5.468, 9.624], [-6.538, -0.68, 9.624], [-11.11, -4.131, 9.65], [-2.103, 0.656, 9.65], [-11.11, 0.656, 9.65], [-8.51, -8.469, 10.205], [-8.51, 1.106, 10.205], [-8.51, -3.682, 10.205], [-9.977, -2.509, 10.493], [-9.977, -7.296, 10.493], [-9.977, 2.279, 10.493], [-13.779, -3.546, 10.691], [-4.771, 1.241, 10.691], [-4.771, -3.546, 10.691], [-12.435, -1.122, 11.191], [-12.473, -5.915, 11.152], [-3.442, -1.113, 11.19], [-7.183, -4.93, 11.327], [-16.199, -4.923, 11.327], [-7.193, -0.158, 11.328], [-8.646, -6.08, 11.612], [-8.686, 3.518, 11.619], [-8.682, -1.273, 11.622], [-15.095, -1.737, 12.194], [-6.136, 3.048, 12.161], [-6.15, -1.79, 12.101], [-10.597, -3.064, 12.2], [-10.627, -7.818, 12.184], [-10.576, 1.691, 12.237], [-13.307, -2.328, 12.346], [-13.349, -7.088, 12.345], [-4.349, -2.257, 12.384], [-10.317, -4.646, 13.496], [-1.297, 0.098, 13.447], [-10.334, 0.163, 13.582], [-12.977, -0.963, 13.899], [-13.026, -5.59, 13.774], [-4.223, -0.731, 13.796], [-8.535, -8.789, 13.631], [-8.553, 0.76, 13.951], [-8.488, -4.022, 13.735], [-14.997, -3.849, 14.31], [-5.994, 1.145, 14.287], [-5.802, -3.791, 14.422], [-7.386, -7.383, 14.649], [-7.459, 2.258, 14.754], [-7.513, -2.533, 14.673], [-11.272, -3.674, 14.741], [-11.244, -8.367, 14.699], [-11.273, 0.968, 14.928], [-9.373, -1.668, 15.031], [-9.657, -6.002, 15.079], [-9.902, 3.524, 14.916], [-13.627, -0.103, 15.444], [-13.584, -4.85, 15.418], [-4.751, -0.021, 15.5], [-14.878, -1.516, 15.989], [-5.886, 3.436, 15.938], [-6.274, -0.956, 16.136], [-11.994, -1.9, 16.822], [-12.219, -6.271, 16.4], [-3.707, -1.63, 16.294], [-8.145, -8.078, 16.221], [-7.701, 1.717, 16.564], [-7.76, -3.356, 16.34], [-10.14, -2.581, 16.64], [-10.516, -7.189, 16.25], [-10.665, 3.214, 16.732], [-21.544, -1.087, 18.385], [-16.921, -3.382, 18.204], [-24.251, -2.219, 17.887], [-19.803, -4.559, 18.555], [-17.747, -8.567, 18.21], [-22.347, -6.543, 18.241], [-20.713, -10.271, 18.424], [-25.101, -7.805, 18.165], [-14.59, -1.931, 18.054], [-18.994, 0.324, 18.536], [-12.452, -3.262, 18.445], [-16.736, -0.739, 18.576], [-14.723, -4.522, 18.529], [-19.101, -2.115, 18.712], [-17.472, -5.85, 18.606], [-22.245, -3.776, 18.515], [-20.171, -7.907, 18.627], [-24.552, -5.254, 18.222], [-22.899, -9.023, 18.574], [-27.223, -6.191, 18.59], [-13.463, -3.932, 20.492], [-17.927, -1.338, 20.566], [-16.117, -5.215, 20.45], [-20.747, -2.934, 20.369], [-18.881, -6.706, 20.403], [-23.459, -4.45, 20.406], [-21.567, -8.279, 20.492], [-25.897, -5.632, 20.402], [-24.325, -9.585, 20.432], [-28.823, -7.252, 20.322], [-20.281, -0.346, 20.428], [-15.703, -2.614, 20.266], [-23.068, -1.856, 20.171], [-18.326, -3.967, 20.354], [-16.543, -7.754, 20.243], [-21.188, -5.642, 20.309], [-19.231, -9.426, 20.346], [-23.793, -7.041, 20.213], [-22.17, -10.94, 20.28], [-26.482, -8.203, 20.257], [-21.562, -0.994, 22.348], [-17.058, -3.388, 22.348], [-24.264, -2.43, 22.348], [-19.76, -4.824, 22.348], [-17.959, -8.654, 22.348], [-22.463, -6.261, 22.348], [-20.661, -10.091, 22.348], [-25.165, -7.697, 22.348], [-14.356, -1.952, 22.348], [-18.86, 0.442, 22.348], [-12.104, -3.149, 22.348], [-16.608, -0.755, 22.348], [-14.806, -4.585, 22.348], [-19.31, -2.191, 22.348], [-17.508, -6.021, 22.348], [-22.012, -3.627, 22.348], [-20.211, -7.458, 22.348], [-24.714, -5.064, 22.348], [-22.913, -8.894, 22.348], [-27.417, -6.5, 22.348], [-13.455, -3.867, 24.403], [-17.959, -1.473, 24.403], [-16.157, -5.303, 24.403], [-20.661, -2.909, 24.403], [-18.86, -6.739, 24.403], [-23.363, -4.346, 24.403], [-21.562, -8.176, 24.403], [-26.066, -5.782, 24.403], [-24.264, -9.612, 24.403], [-28.768, -7.218, 24.403], [-20.211, -0.276, 24.404], [-15.707, -2.67, 24.404], [-22.913, -1.712, 24.404], [-18.409, -4.106, 24.404], [-16.608, -7.936, 24.404], [-21.111, -5.542, 24.404], [-19.31, -9.372, 24.404], [-23.814, -6.979, 24.404], [-22.012, -10.809, 24.404], [-26.516, -8.415, 24.404]]}, "notes_on_the_results": {"warnings": ["The ceramic's top, from which the height is taken, is at its highest O, and 0.51 Å above the bare face's. Of the atoms in its outer 1 Å, 7 of 9 O have risen by 0.11 to 0.51 Å and 2 of 6 Te have risen by 0.42 to 0.51 Å. The rest have kept their heights within 0.1 Å.", "By PET-MAD's energies of known phases, these two would react, by 0.46 eV an atom. This is their contact before any new phase has grown."]}, "run_times": ["search of a film's placings with PET-MAD (188 atoms): 324 s on 16 vCPUs (AMD EPYC).", "r²SCAN+rVV10 relaxation of a slab, 6 runs (80 to 188 atoms): 104 to 1,556 s each on 16 vCPUs (AMD EPYC, Intel Xeon).", "r²SCAN+rVV10 levels of a slab (188 atoms): 197 s on 16 vCPUs (AMD EPYC)."]}